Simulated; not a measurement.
{"series": "Adatoms on Pt(110)", "what_changes": "the adatom", "about": "These values are gathered from the members' own records, and the series may have further members that aren't given here. A pair of members is compared in the methods that have both. The methods disagree on it if two put it in opposite orders, each by more than any stated margin, and it's otherwise too close to tell if one is within that margin. Signs are counted likewise. A percentage is null where the mean size is within the margin. Agreement between methods doesn't show that they're right.", "quantities": [{"quantity": "barrier for hopping, in the easiest direction, in eV", "methods_and_checks": ["Plane-wave PAW in the DFT code. Sites and paths were searched on a learned potential that was corrected to each member's first method, and were converged in every semilocal one, while any hybrid's values are single points. A barrier for hopping is the highest saddle on the lowest route that was found from the adatom's lowest site to a copy of it, less that site's energy. On flat faces, mostly of metals, r²SCAN+rVV10's barriers have a median error of 26% against 87 measurements, which misses our mark of 20%."], "members": [{"member": "Pd", "note": "Its own record lists a doubt.", "PBEsol": 0.787, "r²SCAN+rVV10": 0.741, "RPBE": 0.63}, {"member": "Pt", "note": "Its own record lists a doubt.", "PBEsol": 1.092, "r²SCAN+rVV10": 1.062, "RPBE": 0.925}], "agreement": {"margin": 0.02, "all methods": {"on_each_member's_sign": {"agree": 2, "disagree": 0}, "on_each_pair's_order": {"agree": 1, "disagree": 0}}, "r²SCAN+rVV10 against PBEsol": {"on_each_member's_sign": {"agree": 2, "disagree": 0}, "on_each_pair's_order": {"agree": 1, "disagree": 0}, "mean_difference": -0.038, "mean_absolute_difference_as_percent_of_the_mean_size": 4.0, "mean_absolute_difference_in_changes_between_members_as_percent_of_their_mean_size": 5.2}, "RPBE against PBEsol": {"on_each_member's_sign": {"agree": 2, "disagree": 0}, "on_each_pair's_order": {"agree": 1, "disagree": 0}, "mean_difference": -0.162, "mean_absolute_difference_as_percent_of_the_mean_size": 17.2, "mean_absolute_difference_in_changes_between_members_as_percent_of_their_mean_size": 3.3}}}, {"quantity": "barrier for hopping, in any other direction, in eV", "methods_and_checks": ["Plane-wave PAW in the DFT code. Sites and paths were searched on a learned potential that was corrected to each member's first method, and were converged in every semilocal one, while any hybrid's values are single points. A barrier for hopping is the highest saddle on the lowest route that was found from the adatom's lowest site to a copy of it, less that site's energy. On flat faces, mostly of metals, r²SCAN+rVV10's barriers have a median error of 26% against 87 measurements, which misses our mark of 20%."], "members": [{"member": "Pd", "note": "Its own record lists a doubt.", "PBEsol": 1.506, "r²SCAN+rVV10": 1.435, "RPBE": 1.112}, {"member": "Pt", "note": "Its own record lists a doubt.", "PBEsol": 1.795, "r²SCAN+rVV10": 1.693, "RPBE": 1.379}], "agreement": {"margin": 0.02, "all methods": {"on_each_member's_sign": {"agree": 2, "disagree": 0}, "on_each_pair's_order": {"agree": 1, "disagree": 0}}, "r²SCAN+rVV10 against PBEsol": {"on_each_member's_sign": {"agree": 2, "disagree": 0}, "on_each_pair's_order": {"agree": 1, "disagree": 0}, "mean_difference": -0.0865, "mean_absolute_difference_as_percent_of_the_mean_size": 5.2, "mean_absolute_difference_in_changes_between_members_as_percent_of_their_mean_size": 10.7}, "RPBE against PBEsol": {"on_each_member's_sign": {"agree": 2, "disagree": 0}, "on_each_pair's_order": {"agree": 1, "disagree": 0}, "mean_difference": -0.405, "mean_absolute_difference_as_percent_of_the_mean_size": 24.5, "mean_absolute_difference_in_changes_between_members_as_percent_of_their_mean_size": 7.6}}}, {"quantity": "barrier for exchange with a surface atom, in eV", "methods_and_checks": ["Plane-wave PAW in the DFT code. Sites and paths were searched on a learned potential that was corrected to each member's first method, and were converged in every semilocal one, while any hybrid's values are single points. In an exchange the adatom takes a surface atom's place, and that atom becomes the adatom. On flat faces, mostly of metals, r²SCAN+rVV10's barriers have a median error of 26% against 87 measurements, which misses our mark of 20%."], "members": [{"member": "Pd", "note": "Its own record lists a doubt.", "PBEsol": 0.966, "r²SCAN+rVV10": 0.871, "RPBE": 0.805}, {"member": "Pt", "note": "Its own record lists a doubt.", "PBEsol": 0.871, "r²SCAN+rVV10": 0.791, "RPBE": 0.744}], "agreement": {"margin": 0.02, "all methods": {"on_each_member's_sign": {"agree": 2, "disagree": 0}, "on_each_pair's_order": {"agree": 1, "disagree": 0}}, "r²SCAN+rVV10 against PBEsol": {"on_each_member's_sign": {"agree": 2, "disagree": 0}, "on_each_pair's_order": {"agree": 1, "disagree": 0}, "mean_difference": -0.0875, "mean_absolute_difference_as_percent_of_the_mean_size": 9.5, "mean_absolute_difference_in_changes_between_members_as_percent_of_their_mean_size": 15.8}, "RPBE against PBEsol": {"on_each_member's_sign": {"agree": 2, "disagree": 0}, "on_each_pair's_order": {"agree": 1, "disagree": 0}, "mean_difference": -0.144, "mean_absolute_difference_as_percent_of_the_mean_size": 15.7, "mean_absolute_difference_in_changes_between_members_as_percent_of_their_mean_size": 35.8}}}, {"quantity": "adsorption energy, in eV", "methods_and_checks": ["Plane-wave PAW in the DFT code. Sites and paths were searched on a learned potential that was corrected to each member's first method, and were converged in every semilocal one, while any hybrid's values are single points. An adsorption energy is from the clean slab and the free atom, and is negative where the atom binds. Against 26 measured adsorption energies of metal atoms, nearly all on metals, r²SCAN+rVV10's median error is 26% (0.53 eV; always guessing the measured median gives 15%), and it binds too strongly in 21. That misses our mark of 10%."], "members": [{"member": "Pd", "note": "Its own record lists a doubt.", "PBEsol": -4.523, "r²SCAN+rVV10": -4.496, "RPBE": -3.243}, {"member": "Pt", "note": "Its own record lists a doubt.", "PBEsol": -6.182, "r²SCAN+rVV10": -5.866, "RPBE": -4.705}], "agreement": {"margin": 0.02, "all methods": {"on_each_member's_sign": {"agree": 2, "disagree": 0}, "on_each_pair's_order": {"agree": 1, "disagree": 0}}, "r²SCAN+rVV10 against PBEsol": {"on_each_member's_sign": {"agree": 2, "disagree": 0}, "on_each_pair's_order": {"agree": 1, "disagree": 0}, "mean_difference": 0.171, "mean_absolute_difference_as_percent_of_the_mean_size": 3.2, "mean_absolute_difference_in_changes_between_members_as_percent_of_their_mean_size": 17.4}, "RPBE against PBEsol": {"on_each_member's_sign": {"agree": 2, "disagree": 0}, "on_each_pair's_order": {"agree": 1, "disagree": 0}, "mean_difference": 1.38, "mean_absolute_difference_as_percent_of_the_mean_size": 25.8, "mean_absolute_difference_in_changes_between_members_as_percent_of_their_mean_size": 11.9}}}]}